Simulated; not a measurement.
{"material": "In₀.₁₂₅Al₀.₆₈₇₅Ga₀.₁₈₇₅N/GaN on ZnO(10−10)", "family": "junctions of wurtzite nitrides and oxides", "design": {"substrate": "ZnO", "face": "10-10", "first": "In0.125Al0.6875Ga0.1875N", "second": "GaN"}, "junction": "In₀.₁₂₅Al₀.₆₈₇₅Ga₀.₁₈₇₅N/GaN on ZnO(10−10)", "substrate": "ZnO", "face": "10-10", "method": "VASP 6.6.1, with our DFT code for larger cells. Each layer is strained to the substrate's lattice and relaxed in r²SCAN+rVV10. Its band edges are HSE06's, plus the shift that spin–orbit coupling gives the valence edge in r²SCAN. A superlattice of the two, relaxed in r²SCAN, lines them up. An alloy's conduction edge is the centre of its lowest unfolded valley. For the first layer, our DFT code then relaxed the small cell and several random ones of 256 atoms in r²SCAN+rVV10, under the same strain, and calculated their levels in HSE06. The random cells' mean edges take the place of the small cell's. They are lined up with that cell by the mean potential at their atoms. The two programs' energies are matched at the small cell's highest filled and lowest empty levels, and our DFT code's unfolded weights are scaled to match VASP's in the small cell. The superlattice, the spin–orbit shift and the structures that are shown are the small cell's.", "check_against_measurements": {"summary": "Against ten measured wurtzite junctions, all with GaN or ZnO as one side, changes in the barrier for holes were worse than predicting none. That comes from ScAlN on GaN, which missed a second-hand value (Jin et al., 2020, as quoted by Lonergan et al., 2026) by 0.79 eV. Our DFT code gives the same barrier within 0.01, and the cause is unchecked. Scandium was left out of these rules after that was seen. The other nine missed by 0.07 on average, where their measured barriers average only 0.11 and none is over 0.25, so they miss the bar too. Of four barriers for electrons, two came out at about half the measured value, and one at over twice it. Larger barriers are unchecked, and the gaps weren't scored.", "properties": {"barrier for electrons": {"bar": "missed, with only four measured junctions against the six needed, which were 0.18 eV off on barriers that average 0.33", "least_change_taken_as_resolved": "0.35 eV"}, "barrier for holes": {"bar": "missed, with an error in a change of 0.25 eV, or 0.09 without one junction with scandium, where predicting no change has 0.17 and the bar is half of that", "least_change_taken_as_resolved": "0.35 eV"}}, "failed": {"barrier for holes, counting one junction with scandium, which was then left out of the family": "an error in a change of 0.25 eV, against a bar of 0.09 and 0.17 for predicting no change"}}, "limits": "The atoms are at rest and the interfaces abrupt. Each layer is taken as coherent and uniform, whether or not it could be grown so. This method's gaps are mostly too small, by up to about 0.3 eV in cubic III–V compounds, 0.5 in cubic II–VI ones and 0.9 in ZnO, so it can close a narrow gap that is really open. In the first layer, the small cell lines indium up in a chain, which tends to lift and split its top valence levels. That is why the edges are from larger cells. The splitting and the structures that are shown, the superlattice's too, have the chain, and aren't the random alloy's. The random cells' standard errors are only from the scatter between them, and their edges aren't known to have converged with their size. In the first layer, the highest level of some random cells is a tail state with little of Γ's weight, and their band itself lies lower. The check against measurements was made without the larger cells, so it doesn't test that step.", "definition": "A barrier is the step in energy that a carrier meets in passing from the first layer into the second, as the mean of the superlattice's two interfaces. For electrons it is the second layer's conduction edge less the first's, and for holes the first layer's valence edge less the second's.", "barriers_eV": {"HSE06": {"electrons": -0.317, "holes": -0.341}, "HSE06 with spin–orbit coupling": {"electrons": -0.317, "holes": -0.343}}, "alignment_as_calculated": "of type I, with both carriers in the second layer, though its smaller barrier is near enough to zero for the method's error to change the type", "first_layer": {"material": "In0.125Al0.6875Ga0.1875N", "cell": "one special quasirandom structure of 32 atoms, and 12 random cells of 256 for its edges", "unstrained_a_by_Vegards_law_A": 3.172, "mean_strain_in_plane_percent": 1.97, "strain_along_growth_axis_percent": -1.35, "mean_tensile_stress_in_plane_GPa": 6.7, "mean_bond_lengths_A": {"Al–N": 1.918, "Ga–N": 1.972, "In–N": 2.108}, "band_gap_eV": {"HSE06": 3.704, "HSE06 with spin–orbit coupling": 3.706}, "standard_errors_of_the_random_cells_mean_eV": {"valence_edge": 0.019, "conduction_edge": 0.005, "gap": 0.021}, "small_cells_HSE06_valleys_above_its_own_conduction_edge_eV": {"Γ": [0.0], "U": [1.75, 1.64, 1.72], "K": [2.23], "M": [2.72, 2.38, 2.68]}, "small_cells_r2SCAN_splitting_of_top_two_valence_bands_by_strain_and_its_low_symmetry_eV": 0.344, "small_cells_own_highest_level_above_the_valence_edge_eV": 0.356, "structure_before_relaxing": {"cell_A": [[10.428, 0.0, 0.0], [0.0, 6.456, 0.0], [0.0, -3.228, 5.43]], "symbols": ["In", "N", "Al", "N", "In", "N", "Al", "N", "Ga", "N", "Al", "N", "Al", "N", "Ga", "N", "Al", "N", "Al", "N", "Ga", "N", "Al", "N", "Al", "N", "Al", "N", "Al", "N", "Al", "N"], "positions_A": [[1.304, 0.0, 1.81], [3.259, 0.0, 1.81], [3.91, 1.614, 0.905], [0.652, 1.614, 0.905], [1.304, -1.614, 4.525], [3.259, -1.614, 4.525], [3.91, 0.0, 3.62], [0.652, 0.0, 3.62], [1.304, 3.228, 1.81], [3.259, 3.228, 1.81], [3.91, 4.842, 0.905], [0.652, 4.842, 0.905], [1.304, 1.614, 4.525], [3.259, 1.614, 4.525], [3.91, 3.228, 3.62], [0.652, 3.228, 3.62], [6.518, 0.0, 1.81], [8.473, 0.0, 1.81], [9.124, 1.614, 0.905], [5.866, 1.614, 0.905], [6.518, -1.614, 4.525], [8.473, -1.614, 4.525], [9.124, 0.0, 3.62], [5.866, 0.0, 3.62], [6.518, 3.228, 1.81], [8.473, 3.228, 1.81], [9.124, 4.842, 0.905], [5.866, 4.842, 0.905], [6.518, 1.614, 4.525], [8.473, 1.614, 4.525], [9.124, 3.228, 3.62], [5.866, 3.228, 3.62]]}, "structure_after_relaxing": {"cell_A": [[10.428, 0.0, 0.0], [0.0, 6.456, 0.0], [0.0, -3.228, 5.42]], "symbols": ["In", "N", "Al", "N", "In", "N", "Al", "N", "Ga", "N", "Al", "N", "Al", "N", "Ga", "N", "Al", "N", "Al", "N", "Ga", "N", "Al", "N", "Al", "N", "Al", "N", "Al", "N", "Al", "N"], "positions_A": [[1.331, 0.008, 1.788], [3.493, 0.002, 1.788], [4.016, 1.627, 0.916], [0.463, 1.713, 0.972], [1.314, -1.601, 4.497], [3.474, -1.575, 4.522], [4.002, 0.021, 3.624], [0.489, 0.138, 3.69], [1.265, 3.22, 1.799], [3.298, 3.221, 1.751], [3.961, 4.826, 0.895], [0.55, 4.753, 0.84], [1.25, 1.598, 4.518], [3.234, 1.567, 4.528], [3.953, 3.2, 3.615], [0.567, 3.098, 3.609], [6.512, -0.005, 1.801], [8.442, -0.009, 1.787], [9.025, 1.628, 0.919], [5.921, 1.625, 0.962], [6.531, -1.614, 4.507], [8.511, -1.62, 4.492], [9.04, 0.023, 3.618], [5.909, 0.05, 3.614], [6.529, 3.235, 1.803], [8.433, 3.24, 1.8], [9.056, 4.828, 0.9], [5.891, 4.831, 0.913], [6.531, 1.614, 4.523], [8.43, 1.621, 4.511], [9.069, 3.204, 3.609], [5.927, 3.181, 3.608]]}}, "second_layer": {"material": "GaN", "cell": "four atoms", "unstrained_a_by_Vegards_law_A": 3.182, "mean_strain_in_plane_percent": 1.04, "strain_along_growth_axis_percent": -0.72, "mean_tensile_stress_in_plane_GPa": 4.0, "mean_bond_lengths_A": {"Ga–N": 1.956}, "band_gap_eV": {"HSE06": 3.047, "HSE06 with spin–orbit coupling": 3.047}, "HSE06_valleys_above_conduction_edge_eV": {"Γ": [0.0], "U": [2.27, 2.16, 2.27], "M": [3.37, 2.97, 3.37], "K": [3.2]}, "r2SCAN_splitting_of_top_two_valence_bands_eV": 0.112, "structure_before_relaxing": {"cell_A": [[5.214, 0.0, 0.0], [0.0, 3.228, 0.0], [0.0, -1.614, 2.739]], "symbols": ["Ga", "N", "Ga", "N"], "positions_A": [[1.304, 0.0, 1.826], [3.259, 0.0, 1.826], [3.91, 1.614, 0.913], [0.652, 1.614, 0.913]]}, "structure_after_relaxing": {"cell_A": [[5.214, 0.0, 0.0], [0.0, 3.228, 0.0], [0.0, -1.614, 2.736]], "symbols": ["Ga", "N", "Ga", "N"], "positions_A": [[1.3, 0.0, 1.821], [3.262, 0.0, 1.812], [3.907, 1.614, 0.915], [0.655, 1.614, 0.924]]}}, "superlattice_before_relaxing": {"cell_A": [[10.428, 0.0, 0.0], [0.0, 6.456, 0.0], [0.0, 0.0, 21.784]], "symbols": ["In", "N", "Al", "N", "In", "N", "Al", "N", "Ga", "N", "Al", "N", "Al", "N", "Ga", "N", "Al", "N", "Al", "N", "Ga", "N", "Al", "N", "Al", "N", "Al", "N", "Al", "N", "Al", "N", "In", "N", "Al", "N", "In", "N", "Al", "N", "Ga", "N", "Al", "N", "Al", "N", "Ga", "N", "Al", "N", "Al", "N", "Ga", "N", "Al", "N", "Al", "N", "Al", "N", "Al", "N", "Al", "N", "Ga", "N", "Ga", "N", "Ga", "N", "Ga", "N", "Ga", "N", "Ga", "N", "Ga", "N", "Ga", "N", "Ga", "N", "Ga", "N", "Ga", "N", "Ga", "N", "Ga", "N", "Ga", "N", "Ga", "N", "Ga", "N", "Ga", "N", "Ga", "N", "Ga", "N", "Ga", "N", "Ga", "N", "Ga", "N", "Ga", "N", "Ga", "N", "Ga", "N", "Ga", "N", "Ga", "N", "Ga", "N", "Ga", "N", "Ga", "N", "Ga", "N", "Ga", "N"], "positions_A": [[1.331, 0.008, 1.788], [3.493, 0.002, 1.788], [4.016, 1.627, 0.916], [0.463, 1.713, 0.972], [1.314, 4.855, 4.497], [3.474, 4.881, 4.522], [4.002, 0.021, 3.624], [0.489, 0.138, 3.69], [1.265, 3.22, 1.799], [3.298, 3.221, 1.751], [3.961, 4.826, 0.895], [0.55, 4.753, 0.84], [1.25, 1.598, 4.518], [3.234, 1.567, 4.528], [3.953, 3.2, 3.615], [0.567, 3.098, 3.609], [6.512, 6.451, 1.801], [8.442, 6.447, 1.787], [9.025, 1.628, 0.919], [5.921, 1.625, 0.962], [6.531, 4.842, 4.507], [8.511, 4.836, 4.492], [9.04, 0.023, 3.618], [5.909, 0.05, 3.614], [6.529, 3.235, 1.803], [8.433, 3.24, 1.8], [9.056, 4.828, 0.9], [5.891, 4.831, 0.913], [6.531, 1.614, 4.523], [8.43, 1.621, 4.511], [9.069, 3.204, 3.609], [5.927, 3.181, 3.608], [1.331, 3.236, 7.208], [3.493, 3.23, 7.209], [4.016, 4.855, 6.337], [0.463, 4.941, 6.393], [1.314, 1.627, 9.917], [3.474, 1.653, 9.942], [4.002, 3.249, 9.045], [0.489, 3.366, 9.11], [1.265, 6.448, 7.219], [3.298, 6.449, 7.171], [3.961, 1.598, 6.316], [0.55, 1.525, 6.26], [1.25, 4.826, 9.938], [3.234, 4.795, 9.948], [3.953, 6.428, 9.035], [0.567, 6.326, 9.029], [6.512, 3.223, 7.221], [8.442, 3.219, 7.208], [9.025, 4.856, 6.339], [5.921, 4.853, 6.382], [6.531, 1.614, 9.927], [8.511, 1.608, 9.912], [9.04, 3.251, 9.038], [5.909, 3.278, 9.035], [6.529, 0.007, 7.224], [8.433, 0.012, 7.22], [9.056, 1.6, 6.32], [5.891, 1.603, 6.333], [6.531, 4.842, 9.943], [8.43, 4.849, 9.931], [9.069, 6.432, 9.03], [5.927, 6.409, 9.029], [1.3, -0.0, 12.661], [3.262, -0.0, 12.652], [3.907, 1.614, 11.756], [0.655, 1.614, 11.764], [1.3, 4.842, 15.397], [3.262, 4.842, 15.388], [3.907, -0.0, 14.492], [0.655, -0.0, 14.5], [1.3, 3.228, 18.133], [3.262, 3.228, 18.124], [3.907, 4.842, 17.227], [0.655, 4.842, 17.236], [1.3, 1.614, 20.869], [3.262, 1.614, 20.86], [3.907, 3.228, 19.963], [0.655, 3.228, 19.972], [1.3, 3.228, 12.661], [3.262, 3.228, 12.652], [3.907, 4.842, 11.756], [0.655, 4.842, 11.764], [1.3, 1.614, 15.397], [3.262, 1.614, 15.388], [3.907, 3.228, 14.492], [0.655, 3.228, 14.5], [1.3, -0.0, 18.133], [3.262, -0.0, 18.124], [3.907, 1.614, 17.227], [0.655, 1.614, 17.236], [1.3, 4.842, 20.869], [3.262, 4.842, 20.86], [3.907, -0.0, 19.963], [0.655, -0.0, 19.972], [6.514, -0.0, 12.661], [8.476, -0.0, 12.652], [9.121, 1.614, 11.756], [5.869, 1.614, 11.764], [6.514, 4.842, 15.397], [8.476, 4.842, 15.388], [9.121, -0.0, 14.492], [5.869, -0.0, 14.5], [6.514, 3.228, 18.133], [8.476, 3.228, 18.124], [9.121, 4.842, 17.227], [5.869, 4.842, 17.236], [6.514, 1.614, 20.869], [8.476, 1.614, 20.86], [9.121, 3.228, 19.963], [5.869, 3.228, 19.972], [6.514, 3.228, 12.661], [8.476, 3.228, 12.652], [9.121, 4.842, 11.756], [5.869, 4.842, 11.764], [6.514, 1.614, 15.397], [8.476, 1.614, 15.388], [9.121, 3.228, 14.492], [5.869, 3.228, 14.5], [6.514, -0.0, 18.133], [8.476, -0.0, 18.124], [9.121, 1.614, 17.227], [5.869, 1.614, 17.236], [6.514, 4.842, 20.869], [8.476, 4.842, 20.86], [9.121, -0.0, 19.963], [5.869, -0.0, 19.972]]}, "superlattice_after_relaxing": {"cell_A": [[10.428, 0.0, 0.0], [0.0, 6.456, 0.0], [0.0, 0.0, 21.784]], "symbols": ["In", "N", "Al", "N", "In", "N", "Al", "N", "Ga", "N", "Al", "N", "Al", "N", "Ga", "N", "Al", "N", "Al", "N", "Ga", "N", "Al", "N", "Al", "N", "Al", "N", "Al", "N", "Al", "N", "In", "N", "Al", "N", "In", "N", "Al", "N", "Ga", "N", "Al", "N", "Al", "N", "Ga", "N", "Al", "N", "Al", "N", "Ga", "N", "Al", "N", "Al", "N", "Al", "N", "Al", "N", "Al", "N", "Ga", "N", "Ga", "N", "Ga", "N", "Ga", "N", "Ga", "N", "Ga", "N", "Ga", "N", "Ga", "N", "Ga", "N", "Ga", "N", "Ga", "N", "Ga", "N", "Ga", "N", "Ga", "N", "Ga", "N", "Ga", "N", "Ga", "N", "Ga", "N", "Ga", "N", "Ga", "N", "Ga", "N", "Ga", "N", "Ga", "N", "Ga", "N", "Ga", "N", "Ga", "N", "Ga", "N", "Ga", "N", "Ga", "N", "Ga", "N", "Ga", "N", "Ga", "N"], "positions_A": [[1.32, 0.023, 1.728], [3.474, 0.002, 1.805], [3.967, 1.621, 0.919], [0.513, 1.715, 0.786], [1.303, 4.842, 4.47], [3.465, 4.877, 4.51], [3.993, 0.02, 3.626], [0.495, 0.139, 3.652], [1.271, 3.195, 1.752], [3.291, 3.221, 1.755], [3.965, 4.83, 0.933], [0.526, 4.734, 0.848], [1.254, 1.593, 4.504], [3.232, 1.566, 4.52], [3.95, 3.196, 3.613], [0.565, 3.075, 3.565], [6.507, 6.463, 1.813], [8.446, 6.457, 1.787], [9.052, 1.628, 0.911], [5.881, 1.623, 0.966], [6.531, 4.84, 4.499], [8.518, 4.832, 4.479], [9.045, 0.024, 3.614], [5.905, 0.051, 3.622], [6.523, 3.218, 1.816], [8.434, 3.221, 1.801], [9.054, 4.821, 0.929], [5.883, 4.829, 0.987], [6.53, 1.611, 4.524], [8.431, 1.617, 4.506], [9.07, 3.193, 3.604], [5.926, 3.174, 3.616], [1.323, 3.231, 7.246], [3.484, 3.23, 7.183], [4.009, 4.852, 6.318], [0.472, 4.93, 6.385], [1.303, 1.604, 9.987], [3.446, 1.656, 9.871], [4.001, 3.249, 9.01], [0.488, 3.361, 9.176], [1.269, 6.45, 7.211], [3.298, 6.449, 7.141], [3.958, 1.599, 6.3], [0.553, 1.531, 6.252], [1.267, 4.853, 9.954], [3.216, 4.796, 9.865], [3.952, 6.433, 8.998], [0.563, 6.332, 9.025], [6.514, 3.222, 7.206], [8.448, 3.217, 7.194], [9.03, 4.853, 6.325], [5.919, 4.851, 6.37], [6.53, 1.613, 9.905], [8.517, 1.606, 9.868], [9.044, 3.253, 9.023], [5.908, 3.276, 9.014], [6.528, 0.007, 7.204], [8.434, 0.01, 7.195], [9.061, 1.6, 6.308], [5.89, 1.604, 6.326], [6.526, 4.848, 9.905], [8.424, 4.855, 9.874], [9.074, 6.433, 8.997], [5.924, 6.414, 9.002], [1.301, -0.012, 12.722], [3.274, 0.003, 12.637], [3.955, 1.621, 11.756], [0.602, 1.616, 11.966], [1.306, 4.847, 15.431], [3.27, 4.846, 15.401], [3.913, 0.0, 14.49], [0.656, -0.012, 14.545], [1.304, 3.229, 18.112], [3.27, 3.229, 18.147], [3.915, 4.845, 17.244], [0.654, 4.848, 17.251], [1.295, 1.636, 20.821], [3.277, 1.612, 20.933], [3.903, 3.229, 19.996], [0.656, 3.232, 19.922], [1.297, 3.258, 12.709], [3.27, 3.231, 12.648], [3.902, 4.84, 11.72], [0.679, 4.864, 11.753], [1.3, 1.616, 15.405], [3.267, 1.615, 15.394], [3.912, 3.233, 14.495], [0.658, 3.248, 14.54], [1.301, 0.0, 18.139], [3.267, 0.001, 18.152], [3.912, 1.613, 17.24], [0.657, 1.611, 17.239], [1.292, 4.816, 20.85], [3.277, 4.842, 20.942], [3.902, -0.003, 20.0], [0.661, -0.007, 19.972], [6.518, -0.015, 12.647], [8.474, -0.012, 12.651], [9.092, 1.617, 11.763], [5.91, 1.617, 11.758], [6.516, 4.844, 15.403], [8.475, 4.845, 15.401], [9.122, -0.002, 14.495], [5.873, -0.002, 14.491], [6.514, 3.228, 18.146], [8.475, 3.228, 18.141], [9.119, 4.844, 17.242], [5.874, 4.844, 17.246], [6.512, 1.615, 20.888], [8.468, 1.615, 20.899], [9.117, 3.227, 19.985], [5.867, 3.23, 19.989], [6.519, 3.25, 12.646], [8.477, 3.249, 12.647], [9.125, 4.85, 11.719], [5.877, 4.846, 11.689], [6.517, 1.616, 15.393], [8.479, 1.617, 15.391], [9.122, 3.237, 14.493], [5.873, 3.234, 14.49], [6.516, 0.0, 18.151], [8.479, 0.002, 18.148], [9.12, 1.615, 17.237], [5.874, 1.613, 17.24], [6.514, 4.838, 20.901], [8.475, 4.838, 20.911], [9.117, -0.002, 19.995], [5.867, -0.004, 19.995]]}, "run_times": ["r²SCAN+rVV10 relaxation of the 32-atom cell in our DFT code (32 atoms): 18 s on 16 vCPUs (Intel Xeon).", "HSE06 levels of the 32-atom cell in our DFT code (32 atoms): 24 s on 16 vCPUs (AMD EPYC).", "r²SCAN+rVV10 relaxation of a random cell of 256 atoms in our DFT code, 12 runs (256 atoms): 117 to 757 s each on 32 vCPUs (AMD EPYC, Intel Xeon).", "HSE06 levels of a random cell of 256 atoms in our DFT code, 6 runs (256 atoms): 84 to 317 s each on 32 vCPUs (AMD EPYC, Intel Xeon).", "HSE06 levels of a random cell of 256 atoms in our DFT code, 6 runs (256 atoms): 14 to 15 s each on one H100."]}